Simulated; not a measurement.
{"subject": "Diffusion of one B adatom on W(100)", "series": ["Adatoms on W(100), in which the adatom changes", "B adatoms on metals' bcc (100) faces, in which the substrate's metal changes"], "substrate": "The cell has W₉₆ and one adatom, in 12.65 × 12.65 Å at 90°, and is 23.4 Å high. It was cut from the bcc crystal (a = 3.162 Å in r²SCAN+rVV10), and its lowest 32 atoms are held. The clean slab was relaxed in each semilocal method, also from one random shake, after which it distorted by up to 0.27 Å in r²SCAN+rVV10 (which lowers the cell by 1.60 eV). Each method keeps its own lowest structure, and the others' began from r²SCAN+rVV10's. No other reconstruction was tried, whatever the real face does.", "method": {"r²SCAN+rVV10": "Plane-wave PAW in the DFT code, with a cutoff of 450 eV (the middle of a smooth one), 3 × 3 k-points centred on Γ, Gaussian smearing of 0.15 eV extrapolated to zero, and a dipole correction. Sites and saddles were run without spin, unless a test of each found a lower magnetic state. Each site and saddle is converged to 0.03 eV/Å on DFT's own forces, and each saddle's DFT curvature along its path is negative or nearly zero, unless a doubt says otherwise. Forces had an SCF tolerance of 1e-6 eV an atom, which is looser than the default. Each energy had the default, and the program's search for lower electronic states. In a magnetic slab that search keeps the order of the slab's moments.", "PBEsol": "Converged in the same way at its own lattice constant (-0.2%), with a cutoff of 420 eV. Its points began at r²SCAN+rVV10's, and it had no search of its own for other sites or paths.", "RPBE": "Converged in the same way at its own lattice constant (+1.1%), with a cutoff of 420 eV. Its points began at r²SCAN+rVV10's, and it had no search of its own for other sites or paths.", "search": "The learned potential PET-MAD-S v1.6.0 and then PET-OMat-S v1.0.0, corrected to this case's 18 r²SCAN+rVV10 points, proposed the structures. From 9 unlike places it found 2 sites and traced 4 paths between sites. Exchange with the surface's atoms isn't covered. Every energy here is DFT's, but which sites a saddle joins, and the stability of each point in other directions, rest on that corrected potential.", "left_out": "The energies have no zero-point or thermal part, and no spin–orbit coupling. The cell is neutral, and the surface has no defects but those named."}, "known_errors": ["Against 87 measured barriers on flat faces, mostly of metals, r²SCAN+rVV10's median error is 26% (0.08 eV), more often too high than too low, which misses our mark of 20%. Between cases that share an adatom or a substrate and differ by over 0.1 eV, it has the right order in 169 of 186 pairs, with a mean error of 47% of the mean difference. The measurements have errors too, and those of different laboratories sometimes differ severalfold. On the 67 that all three have, the median errors are 25% in r²SCAN+rVV10, 26% in PBEsol and 19% in RPBE.", "Against 26 measured adsorption energies of metal atoms, nearly all on metals, r²SCAN+rVV10's median error is 26% (0.53 eV; always guessing the measured median gives 15%), and it binds too strongly in 21. That misses our mark of 10%.", "A harder search from other starts, begun on another potential, was made for 24 random cases of this sort. It changed none of 31 barriers by over 0.03 eV, and 2 more had a value in only one of the searches. Rearranged structures are only met by chance, and it met one over 0.1 eV below the usual search's lowest in 1 of those cases. In one its lowest site was 1.6 eV (20%) higher.", "In 15 random cases on flat metals, two more layers with a finer k-mesh and more vacuum changed barriers by a mean of 0.01 eV (2% of their mean size) and at most 0.03 eV, and adsorption energies by a mean of 0.04 eV (1% or less of their mean size) and at most 0.14 eV. In 1 case the larger cell gave no barrier. In one more the two cells' lowest sites were unlike structures, 2.8 eV apart.", "In 11 random cases on flat metals, a wider cell changed barriers by a mean of 0.01 eV (3% of their mean size) and at most 0.07 eV, and adsorption energies by a mean of 0.04 eV (1% of their mean size) and at most 0.11 eV. In one more the two cells' lowest sites were unlike structures, 1.1 eV apart."], "meanings": "An adsorption energy is from the clean slab and the free atom, and is negative where the atom binds. A barrier for hopping is the highest saddle on the lowest route that was found from the adatom's lowest site to a copy of it, less that site's energy. A structure counts as rearranged, and not as a site, if an atom of the slab has left its place, or if the adatom lies over 2 Å below where it would touch the slab from above (by covalent radii).", "doubts": ["Some of these results are doubtful; see the notes after them."], "energies_eV": {"barrier for hopping, in the easiest direction": {"r²SCAN+rVV10": 2.223, "PBEsol": 2.127, "RPBE": 2.024}, "barrier for hopping, in any other direction": {"r²SCAN+rVV10": 2.256, "PBEsol": 2.135, "RPBE": 2.048}, "adsorption energy": {"r²SCAN+rVV10": -7.967, "PBEsol": -8.216, "RPBE": -7.296}}, "agreement_between_methods": ["The barrier for hopping spans 0.199 eV among these 3 methods, or 9% of their mean size.", "The adsorption energy spans 0.920 eV among these 3 methods, or 12% of their mean size.", "They agree on the sign of each energy that more than one of them gives."], "rates_per_second": {"about": "At 25, 100, 250 and 400 °C, for crossing one copy of that saddle from the site that its barrier counts from, by transition-state theory with no tunnelling or recrossing. Every method takes r²SCAN+rVV10's prefactors, which treat the adatom alone, on a held slab, as a quantum harmonic oscillator. The prefactors haven't been checked against measurements, and an error of 0.1 eV in a barrier changes a rate 49-fold at 25 °C and 5.6-fold at 400 °C.", "hopping, in the easiest direction": {"prefactor": "2.1e13, 2.0e13, 1.9e13, 1.8e13 (from vibrations of 14.8, 15.8 and 16.5 THz at the site, and 10.1 and 21.7 THz across the saddle)", "r²SCAN+rVV10": "5.6e-25, 1.9e-17, 7.1e-9, 4.1e-4", "PBEsol": "2.3e-23, 3.7e-16, 6.0e-8, 2.2e-3", "RPBE": "1.3e-21, 9.1e-15, 5.9e-7, 1.3e-2", "fastest_over_slowest": "2.3e3, 4.9e2, 83, 31"}, "hopping, in any other direction": {"prefactor": "2.1e13, 2.0e13, 1.9e13, 1.8e13 (assumed to be that for hopping in the easiest direction, so these rates may be tenfold off or more)", "r²SCAN+rVV10": "1.5e-25, 6.7e-18, 3.4e-9, 2.3e-4", "PBEsol": "1.7e-23, 2.9e-16, 5.0e-8, 1.9e-3", "RPBE": "5.1e-22, 4.3e-15, 3.5e-7, 8.4e-3", "fastest_over_slowest": "3.3e3, 6.4e2, 1.0e2, 36"}}, "routes_in_r²SCAN+rVV10": {"barrier for hopping, in the easiest direction": "On the corrected potential the route has 2 moves, of 3.1 and 3.1 Å, and advances by (-3.2, -3.2) Å.", "barrier for hopping, in any other direction": "On the corrected potential the route has 3 moves, of 1.7, 1.7 and 3.1 Å, and advances by (3.2, -3.2) Å."}, "sites_and_saddles_in_r²SCAN+rVV10": {"lowest site": {"place": "0.2 Å from a fourfold hollow", "nearest_neighbours_A": "3 W at 2.25, 1 W at 2.29, 1 W at 2.31", "height_over_the_clean_slab's_outermost_atom_A": 0.71, "most_displaced_atom_of_the_slab": "W, by 0.26 Å", "adatom's_Bader_charge_e": -1.08, "adatom's_Hirshfeld_moment_muB": 0.0, "change_in_the_work_function_eV": -0.03, "atoms_around_the_adatom_A": "B 0.00 0.00 0.00; W 1.43 1.58 -0.70; W -1.58 -1.43 -0.70; W -1.51 1.51 -0.71; W 1.55 -1.55 -0.66; W -0.03 0.03 -2.31; W -0.07 -3.10 -2.21; W 3.10 0.07 -2.21; W -0.03 3.19 -2.15; W -3.19 0.03 -2.15"}, "saddle of the hop in the easiest direction": {"energy_over_the_lowest_site_eV": 2.223, "place": "a bridge", "nearest_neighbours_A": "2 W at 2.08, 2 W at 2.36", "height_over_the_clean_slab's_outermost_atom_A": 0.38, "most_displaced_atom_of_the_slab": "W, by 0.32 Å", "adatom's_Bader_charge_e": -0.82, "adatom's_Hirshfeld_moment_muB": 0.0, "cell's_moment_muB": 0.44, "change_in_the_work_function_eV": 0.04, "adatom's_rough_share_of_the_motion_along_the_path": 0.76, "atoms_around_the_adatom_A": "B 0.00 0.00 0.00; W -0.18 2.06 -0.25; W 0.18 -2.06 -0.25; W -1.55 -0.03 -1.78; W 1.55 0.03 -1.78; W 3.01 -1.46 -0.39; W -3.01 1.46 -0.39; W 3.34 1.45 -0.38; W -3.34 -1.45 -0.38; W 0.02 -1.60 -3.40; W -0.01 1.60 -3.40; W -1.60 -3.18 -1.86; W 1.60 3.18 -1.86; W -1.65 3.22 -1.90; W 1.65 -3.22 -1.90"}, "saddle of the hop in another direction": {"energy_over_the_lowest_site_eV": 2.256, "nearest_neighbours_A": "2 W at 2.07, 1 W at 2.27, 1 W at 2.43", "height_over_the_clean_slab's_outermost_atom_A": 0.38, "most_displaced_atom_of_the_slab": "W, by 0.73 Å", "adatom's_Bader_charge_e": -0.82, "adatom's_Hirshfeld_moment_muB": 0.0, "cell's_moment_muB": 0.81, "change_in_the_work_function_eV": 0.07, "adatom's_rough_share_of_the_motion_along_the_path": 0.42, "atoms_around_the_adatom_A": "B 0.00 0.00 0.00; W -0.07 2.06 -0.22; W -0.40 -2.02 -0.26; W 1.40 -0.05 -1.79; W -1.73 -0.06 -1.70; W 2.73 1.65 -0.36; W 3.17 -1.73 -0.40; W -3.17 -1.86 -0.37; W -0.17 1.52 -3.41; W -0.20 -1.62 -3.41; W -3.50 1.68 -0.40; W 1.38 -3.19 -1.89; W 1.43 3.17 -1.92; W -1.76 3.10 -1.91"}, "other site 1": {"energy_over_the_lowest_site_eV": 2.237, "place": "a bridge", "nearest_neighbours_A": "2 W at 2.06, 2 W at 2.32", "height_over_the_clean_slab's_outermost_atom_A": 0.37, "most_displaced_atom_of_the_slab": "W, by 0.65 Å", "adatom's_Bader_charge_e": -0.83, "adatom's_Hirshfeld_moment_muB": 0.0, "cell's_moment_muB": 0.73, "change_in_the_work_function_eV": 0.08, "atoms_around_the_adatom_A": "B 0.00 0.00 0.00; W 0.22 2.03 -0.24; W -0.22 -2.03 -0.24; W 1.57 0.01 -1.71; W -1.57 -0.02 -1.71; W 2.97 1.82 -0.35; W -2.97 -1.82 -0.35; W 0.02 1.57 -3.40; W -0.02 -1.57 -3.40; W 3.34 -1.71 -0.39; W -3.34 1.71 -0.39; W 1.56 -3.14 -1.88; W -1.56 3.14 -1.88; W 1.62 3.24 -1.93; W -1.62 -3.24 -1.93"}}, "clean_surface": {"work_function_eV": {"r²SCAN+rVV10": 4.43, "PBEsol": 4.42, "RPBE": 4.17}, "top_layer's_d_band_centre_from_the_Fermi_level_eV": {"r²SCAN+rVV10": {"W": 0.11}}, "largest_Hirshfeld_moment_of_an_atom_muB": {"r²SCAN+rVV10": 0.47, "PBEsol": 0.0, "RPBE": 0.0}}, "free_atom": {"moment_muB": {"r²SCAN+rVV10": 1.0, "PBEsol": 1.0, "RPBE": 1.0}}, "notes_on_the_results": {"doubts": ["For the clean slab, the program warned in r²SCAN+rVV10 that a lower electronic state was seen but not reached.", "The clean slab is magnetic in r²SCAN+rVV10 (up to 0.47 μB on an atom), but not in PBEsol and RPBE. That magnetism may be an error of the functional, which its values then carry."]}, "run_times": ["r²SCAN+rVV10 relaxation of a bulk metal in the DFT code (1 atoms): 9 s on 8 vCPUs (AMD EPYC).", "r²SCAN+rVV10 relaxation of a clean slab (96 atoms): 1,709 s on 16 vCPUs (AMD EPYC).", "search for sites and paths on the learned potential PET-MAD-S v1.6.0 (97 atoms): 154 s on 8 vCPUs (AMD EPYC).", "r²SCAN+rVV10 single points that steer the search in the DFT code, 3 runs (97 atoms): 141 to 526 s each on 16 vCPUs (AMD EPYC 9755, Intel Xeon 6975P-C).", "search for sites and paths on the learned potential PET-OMat-S v1.0.0, corrected to the DFT points so far, 4 runs (97 atoms): 131 to 286 s each on 8 vCPUs (AMD EPYC, Intel Xeon).", "r²SCAN+rVV10 points that settle a minimum, and its search for lower states, in the DFT code, 2 runs (97 atoms): 1,600 to 6,744 s each on 16 vCPUs (AMD EPYC, Intel Xeon).", "r²SCAN+rVV10 points that settle a saddle, and its search for lower states, in the DFT code, 2 runs (97 atoms): 6,230 to 6,880 s each on 16 vCPUs (AMD EPYC, Intel Xeon).", "r²SCAN+rVV10 single point of a clean slab, with the search for lower states, in the DFT code (96 atoms): 4,902 s on 16 vCPUs (AMD EPYC).", "r²SCAN+rVV10 states of a free atom in the DFT code (1 atoms): 117 s on 8 vCPUs (AMD EPYC).", "r²SCAN+rVV10 single points for the adatom's vibrations in the DFT code, 2 runs (97 atoms): 365 to 2,226 s each on 16 vCPUs (AMD EPYC, Intel Xeon).", "PBEsol relaxation of a bulk metal in the DFT code (1 atoms): 8 s on 8 vCPUs (AMD EPYC).", "PBEsol relaxation of a clean slab, 2 runs (96 atoms): 51 to 537 s each on 16 vCPUs (AMD EPYC).", "PBEsol single point of a clean slab, with the search for lower states, in the DFT code (96 atoms): 509 s on 16 vCPUs (AMD EPYC).", "PBEsol states of a free atom in the DFT code (1 atoms): 43 s on 8 vCPUs (AMD EPYC).", "PBEsol points that settle a minimum, and its search for lower states, in the DFT code (97 atoms): 690 s on 16 vCPUs (Intel Xeon).", "PBEsol points that settle a saddle, and its search for lower states, in the DFT code, 2 runs (97 atoms): 1,078 to 1,296 s each on 16 vCPUs (AMD EPYC, Intel Xeon).", "RPBE relaxation of a bulk metal in the DFT code (1 atoms): 7 s on 8 vCPUs (AMD EPYC).", "RPBE relaxation of a clean slab, 2 runs (96 atoms): 40 to 506 s each on 16 vCPUs (AMD EPYC).", "RPBE single point of a clean slab, with the search for lower states, in the DFT code (96 atoms): 444 s on 16 vCPUs (AMD EPYC).", "RPBE states of a free atom in the DFT code (1 atoms): 189 s on 8 vCPUs (Intel Xeon).", "RPBE points that settle a minimum, and its search for lower states, in the DFT code (97 atoms): 1,354 s on 16 vCPUs (Intel Xeon).", "RPBE points that settle a saddle, and its search for lower states, in the DFT code, 2 runs (97 atoms): 872 to 1,008 s each on 16 vCPUs (Intel Xeon)."]}